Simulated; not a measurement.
{"formula": "C18H28N2Si2", "space_group": "P-1", "property": "refractive index and optical absorption", "method": {"name": "r²SCAN+rVV10 by independent particles, moved to HSE06's gap, without excitons, local fields, phonons or spin–orbit coupling", "program": "dft", "known_error": "In our tests on three crystals of molecules or rare-gas atoms the refractive index was 6 to 9% too high, partly because their relaxed cells are denser than the measured ones."}, "notes": ["Local fields, which are strong in a molecule or a molecular ion, would lower the index most along its bonds, and can halve the birefringence.", "The onsets rest on HSE06's gap, which is too narrow in such crystals, and leave out excitons, which lower a real edge and so take back much of that error, or reverse it. In our two tests, that gap lay 0.3 and 0.4 eV above the measured edge of absorption.", "Coordinates of k are in the reciprocal axes of the conventional cell.", "The remaining notes are on the crystal's structure and ground state.", "In a crystal of molecules, the gap in r²SCAN+rVV10 was typically 35 to 45% narrower than by G₀W₀ in our tests."], "values": {"refractive_index_at_long_wavelengths": 1.74, "electronic_permittivity": 3.04, "refractive_index_at_589_nm": 1.8, "refractive_index_at_589_nm_by_polarisation": {"at 23° from c": 1.58, "at 22° from a": 1.78, "at 34° from b": 2.02}, "birefringence_at_long_wavelengths": 0.351, "birefringence_at_589_nm": 0.439, "abbe_number": 16, "onset_of_direct_absorption_at_1_per_μm_eV": 3.86, "onset_above_band_gap_eV": 0.01, "onset_of_direct_absorption_at_10_per_μm_eV": 3.86, "direct_absorption_at_589_nm_per_μm": 0, "efficiency_of_an_ideal_solar_cell_0.5_μm_thick_by_direct_absorption_percent": 0.2}, "structure": {"cell": {"a": 6.045, "b": 6.302, "c": 13.579, "alpha": 78.02, "beta": 89.06, "gamma": 63.78}, "sites": [["N", "2i", 0.2523, 0.2033, 0.0468], ["H", "2i", 0.0009, 0.6438, 0.1961], ["H", "2i", 0.0278, 1.0112, 0.3512], ["H", "2i", 0.0828, 0.1955, 0.5892], ["H", "2i", 0.1677, 0.8177, 0.4694], ["H", "2i", 0.1718, 0.2765, 0.3972], ["H", "2i", 0.2873, 0.9213, 0.849], ["H", "2i", 0.3012, 0.5388, 0.1565], ["H", "2i", 0.2672, 0.5247, 0.7171], ["H", "2i", 0.3633, 0.5103, 0.9453], ["H", "2i", 0.2994, 0.4509, 0.5973], ["H", "2i", 0.4445, 0.2209, 0.4658], ["H", "2i", 0.4829, 0.8456, 0.1065], ["H", "2i", 0.407, 0.2178, 0.7081], ["H", "2i", 0.4595, 0.1556, 0.3452], ["Si", "2i", 0.3023, 0.5977, 0.3292], ["C", "2i", 0.0194, 0.3809, 0.0308], ["C", "2i", 0.0845, 0.8278, 0.3967], ["C", "2i", 0.1069, 0.9242, 0.1387], ["C", "2i", 0.1336, 0.8873, 0.8764], ["C", "2i", 0.1669, 0.6726, 0.1947], ["C", "2i", 0.1781, 0.6583, 0.9304], ["C", "2i", 0.2919, -0.0154, 0.0986], ["C", "2i", 0.3483, 0.2846, 0.3902], ["C", "2i", 0.3899, 0.3977, 0.6735]], "relaxed_in": "r²SCAN+rVV10", "starting_structure": "a measured one from the Crystallography Open Database"}, "ground_state": {"method": "r²SCAN+rVV10", "program": "dft", "energy_above_hull_meV_per_atom": 158, "magnetic_order": "none"}, "notes_on_the_results": {"notes": ["Every transition is moved up by 0.66 eV, which makes the least direct gap 3.86 eV, as in HSE06. That is also its band gap, to within 0.02 eV.", "The transition across r²SCAN+rVV10's least direct gap, at the zone-boundary point k = (0.5, 0, 0), is allowed: its Kane energy 2|p|²/m is 2.81 eV, as a mean over polarisations.", "Some polarisation reaches 1 per μm at 3.86 eV, and at 4.87 eV all of them do, a spread of 1.02 eV. The first polarisation lies at 27° from b and the last at 26° from c, 60° apart. In between, the strongest absorption falls back to 0.47 per μm, at 4.72 eV.", "Up to 11 eV, the mean ε₂, smoothed by 0.1 eV, has peaks of 4.4 at 4.1 eV, 1.8 at 5.0 eV, 1.8 at 5.9 eV and 1.5 at 7.4 eV.", "The remaining notes are on the crystal's structure and ground state.", "Its volume ends 11% smaller than in the measured structure from which it began. The calculation leaves out thermal and zero-point expansion."]}, "run_times": {"this_property": ["HSE06 single point with band energies (50 atoms, 12 k-points, bands at 6 k-points): 13 s on 16 vCPUs (AMD EPYC).", "r²SCAN+rVV10 single point with independent-particle optics (50 atoms, 40 k-points, 20-point k-mesh for the optics, 174 bands, k·p interpolation between the k-points): 65 s on 16 vCPUs (Intel Xeon).", "r²SCAN+rVV10 single point with independent-particle optics (50 atoms, 40 k-points, 1 k-point for the optics, 69 empty bands): 27 s on 16 vCPUs (Intel Xeon).", "Together these used 28 vCPU-minutes."]}}